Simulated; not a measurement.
{"formula": "C5H12ClNO", "space_group": "P2_1/c", "property": "refractive index and optical absorption", "method": {"name": "r²SCAN+rVV10 by independent particles, moved to HSE06's gap, without excitons, local fields, phonons or spin–orbit coupling", "program": "dft", "known_error": "In our tests on three crystals of molecules or rare-gas atoms the refractive index was 6 to 9% too high, partly because their relaxed cells are denser than the measured ones."}, "notes": ["The onsets rest on HSE06's gap, which is too narrow in such crystals, and leave out excitons, which lower a real edge and so take back much of that error, or reverse it. In our two tests, that gap lay 0.3 and 0.4 eV above the measured edge of absorption.", "Coordinates of k are in the reciprocal axes of the conventional cell.", "The remaining notes are on the crystal's structure and ground state.", "In a crystal of molecules, the gap in r²SCAN+rVV10 was typically 35 to 45% narrower than by G₀W₀ in our tests."], "values": {"refractive_index_at_long_wavelengths": 1.62, "electronic_permittivity": 2.63, "refractive_index_at_589_nm": 1.63, "refractive_index_at_589_nm_by_polarisation": {"at 11° from a": 1.62, "at 18° from c": 1.64, "along b": 1.65}, "birefringence_at_long_wavelengths": 0.031, "birefringence_at_589_nm": 0.032, "abbe_number": 66, "onset_of_direct_absorption_at_1_per_μm_eV": 7.6, "onset_above_band_gap_eV": 0.21, "onset_of_direct_absorption_at_10_per_μm_eV": 7.75, "direct_absorption_at_589_nm_per_μm": 0, "efficiency_of_an_ideal_solar_cell_0.5_μm_thick_by_direct_absorption_percent": 0.0}, "structure": {"cell": {"a": 9.884, "b": 8.677, "c": 7.524, "beta": 96.67}, "sites": [["C", "4e", 0.0586, 0.0488, 0.2771], ["C", "4e", 0.1444, 0.6009, 0.7905], ["C", "4e", 0.1488, 0.168, 0.3836], ["C", "4e", 0.29, 0.1249, 0.337], ["C", "4e", 0.2903, 0.5494, 0.8582], ["H", "4e", 0.0408, 0.5348, 0.1756], ["H", "4e", 0.0394, 0.085, 0.1372], ["H", "4e", 0.108, 0.6841, 0.8827], ["H", "4e", 0.1226, 0.2126, 0.8499], ["H", "4e", 0.1416, 0.6585, 0.661], ["H", "4e", 0.1473, 0.1524, 0.528], ["H", "4e", 0.2964, 0.1539, 0.1959], ["H", "4e", 0.3165, 0.5764, 0.9999], ["H", "4e", 0.3783, 0.5984, 0.625], ["H", "4e", 0.3883, 0.7438, 0.7764], ["H", "4e", 0.391, 0.1973, 0.9338], ["H", "4e", 0.4911, 0.5925, 0.8096], ["O", "4e", 0.402, 0.1908, 0.4459], ["N", "4e", 0.3942, 0.6253, 0.7605], ["Cl", "4e", 0.3253, 0.5332, 0.3536]], "relaxed_in": "r²SCAN+rVV10", "starting_structure": "a measured one from the Crystallography Open Database"}, "ground_state": {"method": "r²SCAN+rVV10", "program": "dft", "energy_above_hull_meV_per_atom": 95, "magnetic_order": "none"}, "notes_on_the_results": {"notes": ["Every transition is moved up by 1.13 eV, which makes the least direct gap 7.51 eV, as in HSE06. The band gap in HSE06 is 7.38 eV, and without phonons nothing is absorbed between the two.", "The transition across r²SCAN+rVV10's least direct gap, at the zone-boundary point k = (0.5, 0, 0), is forbidden or nearly so: its Kane energy 2|p|²/m is under 0.01 eV. The first transition at that point whose mean Kane energy is 1 eV or more lies 0.32 eV higher.", "Some polarisation reaches 1 per μm at 7.58 eV, and at 7.67 eV all of them do, a spread of 0.09 eV. The first polarisation lies at 38° from c and the last along b, 90° apart.", "Up to 15 eV, the mean ε₂, smoothed by 0.1 eV, has a peak of 3.9 at 12.4 eV."]}, "run_times": {"this_property": ["HSE06 single point with band energies (80 atoms, 12 k-points, bands at 6 k-points): 46 s on 16 vCPUs (Intel Xeon).", "r²SCAN+rVV10 single point with independent-particle optics (80 atoms, 36 k-points, 280 bands, k·p interpolation between the k-points): 32 s on 16 vCPUs (AMD EPYC).", "r²SCAN+rVV10 single point with independent-particle optics (80 atoms, 36 k-points, 1 k-point for the optics, 128 empty bands): 18 s on 16 vCPUs (AMD EPYC).", "Together these used 26 vCPU-minutes."]}}